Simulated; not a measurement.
{"formula": "BaCu2Se3", "space_group": "P2_1/m", "property": "relaxed structure and formation energy", "method": {"name": "r²SCAN", "program": "dft", "known_error": "On compounds other than oxides and halides in our tests, it missed measured formation enthalpies by 0.06 eV per atom and volumes by 1.6% on average. Its competing phases and elements may have used any of our builds. Put on one zero, their energies agreed within 0.13 meV per atom in nine of ten, but about one magnetic run in fifty ended in another state."}, "notes": ["The hull is built from a list of measured and predicted phases of these elements, in the same method. Most of those were relaxed by a learned potential and then loosely by DFT, which in a few left the potential's cell as it was.", "In our tests the cohesive energies of 22 transition metals missed by 0.4 eV per atom on average, and a compound carries its elements' errors in proportion.", "The states at the Fermi level are averaged over about 0.1 eV.", "A label such as Cu1 counts that element's sites, in the structure's order.", "The formation energy is relative to bcc Ba, fcc Cu and trigonal Se.", "Our list of phases has no other structure of this formula, so none was compared."], "values": {"formation_energy_eV_per_atom": -0.89, "energy_above_hull_meV_per_atom": 50, "cohesive_energy_eV_per_atom": 3.79, "band_gap_eV": 0.0, "states_at_fermi_level_per_eV_per_atom": 0.25, "unenhanced_sommerfeld_coefficient_mJ_per_K2_per_mol_of_atoms": 0.58, "density_g_per_cm3": 5.83, "volume_Å3_per_atom": 23.8, "magnetic_order": "none", "dimensions_of_bonding": 3, "is_polar": false, "nearest_neighbours_Å": {"Cu–Se": 2.34, "Ba–Se": 3.31}, "neighbours": {"Ba": "9 Se at 3.31 to 3.65 Å and 5 Cu (1 at 3.60, 2 at 3.70 and 2 at 3.77 Å)", "Cu1": "4 Se (1 at 2.34, 1 at 2.36 and 2 at 2.45 Å) [CuSe₄ square, angles 77 to 103°]", "Cu2": "5 Se at 2.47 to 2.54 Å [CuSe₅ square pyramid]", "Se1": "2 Cu at 2.36 and 2.47 Å (144° apart) and 4 Ba (2 at 3.32 and 2 at 3.44 Å)", "Se2": "4 Cu (1 at 2.48, 1 at 2.49 and 2 at 2.54 Å) and 4 Ba (1 at 3.47, 2 at 3.62 and 1 at 3.65 Å)", "Se3": "3 Cu (1 at 2.34 and 2 at 2.45 Å) and 1 Ba at 3.31 Å"}, "shortest_distances_of_other_pairs_Å": {"Cu–Cu": 3.74}, "lowest_mixture_of_other_formulas": [{"formula": "BaCuSe2", "space_group": "P4/nmm", "share_of_atoms": 0.667, "formation_energy_eV_per_atom": -1.307, "structure_is_by_analogy": true}, {"formula": "CuSe", "space_group": "P-3m1", "share_of_atoms": 0.333, "formation_energy_eV_per_atom": -0.203, "structure_is_from": "our own calculations"}], "energy_above_that_mixture_meV_per_atom": 50}, "structure": {"cell": {"a": 4.634, "b": 4.766, "c": 13.016, "beta": 96.57}, "sites": [["Ba", "2e", 0.151, 0.25, 0.2901], ["Cu", "2e", 0.1769, 0.25, 0.9154], ["Cu", "2e", 0.269, 0.25, 0.568], ["Se", "2e", 0.3826, 0.25, 0.7579], ["Se", "2e", 0.7482, 0.25, 0.4992], ["Se", "2e", 0.8643, 0.25, 0.0449]], "relaxed_in": "r²SCAN", "before_relaxation": {"source": "a calculated one from the Alexandria database", "space_group": "P2_1/m", "cell": {"a": 4.693, "b": 4.783, "c": 13.152, "beta": 95.79}, "sites": [["Ba", "2e", 0.1529, 0.25, 0.2916], ["Cu", "2e", 0.1633, 0.25, 0.9122], ["Cu", "2e", 0.267, 0.25, 0.5697], ["Se", "2e", 0.3822, 0.25, 0.7578], ["Se", "2e", 0.7489, 0.25, 0.5002], ["Se", "2e", 0.8646, 0.25, 0.0463]]}}, "notes_on_the_results": {"notes": ["DFT reaches this structure both by itself and after a learned potential has taken the relaxation's first steps. No distortion of lower symmetry was looked for, except any that an order of spins or orbitals brings, so the crystal may be unstable against one.", "Through its 9 Se, Ba shares faces with 4 Ba and 5 Cu, edges with 4 Ba and 2 Cu, and corners with 4 Ba and 7 Cu. Through its 4 Se, Cu1 shares edges with 2 Ba and 2 Cu, and corners with 3 Ba and 3 Cu (Cu–Se–Cu 144 to 153°). Through its 5 Se, Cu2 shares faces with 5 Ba, edges with 4 Cu, and corners with 4 Ba and 5 Cu (Cu–Se–Cu 138 to 144°).", "No lower state came from starting with parallel spins.", "Its electrons could fill whole bands, but these overlap the next by at least 1.97 eV."]}, "run_times": {"relaxation_and_ground_state": ["The learned potential PET-MAD, first guess at the structure, which DFT may not use (12 atoms): 12 s on 4 vCPUs (Intel Xeon).", "r²SCAN single point, 6 runs (12 atoms): from 12 s (112 k-points, light settings) to 2.4 min (112 k-points, spin-polarised, light settings) on 4 vCPUs, summing to 5.2 min.", "r²SCAN relaxation, 4 runs (12 atoms): from 20 s (140 k-points, 2 steps) to 3.6 min (324 k-points, 5 steps) on 4 vCPUs (Intel Xeon), summing to 7.6 min.", "r²SCAN relaxation (12 atoms, 140 k-points, 8 steps): 31 s on 16 vCPUs (AMD EPYC).", "r²SCAN single point with band energies (12 atoms, 168 k-points, bands at 244 k-points): 60 s on 4 vCPUs (Intel Xeon 6975P-C).", "Together these used 64 vCPU-minutes."]}}